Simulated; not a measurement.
{"material": "amorphous SiO₂/largely crystalline HfO₂ with an oxide layer of 50% Ga and 50% In", "family": "dipole layers between amorphous silica and largely crystalline hafnia", "design": {"dopant": "Ga", "codopant": "In", "share": 50}, "added_cations_1e14_per_cm2": {"Ga": 3.63, "In": 3.63}, "method": "Learned potentials made this structure. NEP89 quenched the two films, and PET-MAD relaxed them, and then, with every mass set to 25 u, melted the middle of the stack at 5000 K, held it at 3200 K for 4.5 ps, cooled it to 1400 K in 9 ps and then to 100 K, and relaxed it. r²SCAN at 500 eV (PAW, Γ point, dipole correction) then relaxed it for up to 12 steps, towards 0.12 eV/Å. Atoms tagged 0 stayed where the potentials put them, and those tagged 2 moved as one body. The undoped stacks' and crystalline oxides' values were calculated beforehand in the DFT code, with the same PAW files. A threshold shift is the vacuum step of a blank, which is the same stack with a layer of HfO₂, less this stack's.", "check_against_measurements": "This method missed its check: for six elements, differences between mean shifts were 0.32 V off, where 0.25 was allowed and predicting no change gives 0.44. That supports a large change's direction, and not its size. The other quantities are unchecked. No measured shift was compared for Ga. No measured shift was compared for In.", "limits": "There is no silicon channel, gate metal or fixed charge, and the layer was put at the interface by hand. The potentials have no explicit long-range electrostatics. PET-MAD's energies favour large dipoles more than r²SCAN's do, so it probably exaggerates differences between layers. The slab's free faces can set its gap. The melt's height is fixed by an assumed volume for each oxide, which the added thickness mostly repeats.", "note": "This is one small glass. Its step scatters from glass to glass by 0.6 to 1.2 V, depending on the layer, so only the mean of many is a prediction. A state's shares are as the DFT code divides it among the atoms, and another division would give other shares.", "zero_of_the_shifts": "The blank only adds HfO₂ to HfO₂, which should shift nothing, yet its vacuum step lies 0.26 ± 0.05 V from that of the stack with no layer, for an unknown cause. So the zero of these shifts is unsure by about that much, and those from the blank were mostly more negative than the measured ones. This layer's mean shift is negative from the blank and positive from the stack with no layer, so the calculation doesn't show which way it moves a threshold.", "threshold_shift_of_all_cells_V": {"mean": -0.091, "standard_error": 0.069, "cells": 128, "mean_from_the_stack_with_no_layer": 0.173}, "r2SCAN": {"vacuum_step_hafnia_less_silica_eV": -2.111, "slab_gap_eV": 2.765, "highest_filled_state_shares": {"O": 0.95, "Si": 0.01, "Hf": 0.01, "In": 0.0, "Ga": 0.03}, "lowest_empty_state_shares": {"O": 0.54, "Si": 0.02, "Hf": 0.06, "In": 0.33, "Ga": 0.05}, "threshold_shift_V": 0.256, "largest_force_left_eV_per_angstrom": 0.298, "dopants": {"Ga": {"effective_coordination_number": 3.8, "oxygen_bond_angstrom": 1.876, "share_of_its_oxygens_on_Si": 0.38, "share_of_its_oxygens_on_Hf": 0.46}, "In": {"effective_coordination_number": 5.2, "oxygen_bond_angstrom": 2.172, "share_of_its_oxygens_on_Si": 0.33, "share_of_its_oxygens_on_Hf": 0.72}}, "Si_O_Si_bridges": 39, "oxygens_on_one_Si": 18, "O_O_bonds": 0}, "structure_from_the_learned_potentials": {"cell_angstrom": [10.5, 10.5, 29.0], "elements": "O O O O O O O O O O Si O O Si O Si O Si Si Si O O Si O Si Si O O O O O O O O O Si Si Si Si O O O O Si Si Si Si O O O O O O Si O Si Si Si O Si Si O O O Si O O O O O O O Hf O O Hf O O O Hf Hf O Hf O Hf Hf Hf Hf O Hf O O Hf O O O Hf Hf Hf O O O O O O O O O O O O Hf Hf O Hf Hf O O O Hf O O Hf O O O O O Hf O O O O O O Hf O O Hf O O O O Hf In O O O Ga O Ga O In O Ga In O Ga O O O In O O", "tags": "00000010100110011001011100111000000101111111001101010010101110101011111111121122221111221121212211222221111222121122121111112121212212212211222211111111111111111111", "positions_angstrom": [[5.554, 1.892, 6.373], [6.562, 4.452, 5.864], [10.26, 9.547, 7.81], [0.335, 1.472, 8.929], [4.855, 10.169, 7.737], [3.696, 0.195, 5.396], [6.492, 5.401, 10.477], [0.95, 10.071, 5.483], [1.465, 8.229, 12.408], [6.982, 8.707, 7.838], [5.445, 3.518, 6.667], [0.497, 5.465, 15.754], [4.883, 0.677, 11.934], [2.313, 3.588, 6.3], [0.058, 5.784, 8.076], [3.649, 6.705, 9.667], [2.939, 3.617, 11.901], [0.138, 5.9, 6.461], [1.889, 1.726, 8.532], [3.019, 7.677, 12.654], [4.656, 7.613, 8.642], [2.128, 6.899, 9.121], [9.68, 6.46, 15.627], [8.021, 3.461, 9.449], [2.177, 0.62, 5.856], [10.296, 10.442, 9.138], [0.662, 2.802, 16.012], [2.313, 0.104, 12.008], [8.775, 2.035, 11.634], [8.821, 9.131, 5.779], [3.919, 3.954, 6.209], [5.776, 3.847, 8.257], [0.394, 7.495, 6.111], [2.238, 0.575, 7.465], [6.264, 9.827, 5.597], [6.171, 0.17, 11.07], [7.304, 8.705, 6.224], [3.703, 0.077, 12.812], [0.821, 5.965, 9.477], [9.857, 7.199, 14.217], [8.764, 0.544, 9.452], [3.794, 5.04, 9.761], [3.64, 7.254, 11.211], [2.768, 3.832, 10.294], [7.601, 5.665, 6.307], [6.919, 4.729, 9.061], [8.126, 1.961, 10.14], [7.284, 10.12, 12.084], [7.612, 5.646, 7.929], [1.302, 4.507, 10.045], [9.173, 5.46, 5.86], [10.334, 10.343, 12.98], [2.057, 3.175, 7.848], [10.387, 9.056, 6.267], [0.434, 9.696, 10.418], [5.102, 0.3, 6.253], [0.842, 4.202, 16.737], [5.566, 8.991, 8.603], [10.387, 6.624, 10.607], [0.949, 9.734, 11.96], [6.659, 5.37, 12.167], [7.103, 7.134, 5.77], [1.081, 2.286, 13.407], [1.957, 2.213, 5.434], [1.92, 3.653, 13.179], [1.336, 4.87, 5.95], [5.719, 9.44, 10.125], [0.85, 4.841, 12.982], [3.993, 8.965, 13.184], [3.025, 6.66, 13.853], [2.818, 2.222, 9.815], [6.56, 1.482, 10.228], [8.461, 3.075, 18.374], [1.475, 10.492, 15.556], [4.855, 6.885, 19.878], [1.368, 7.246, 22.071], [6.954, 4.472, 17.772], [5.278, 6.802, 15.613], [8.367, 5.88, 23.547], [10.118, 4.581, 23.176], [4.87, 1.997, 22.074], [4.87, 5.878, 23.543], [10.035, 0.547, 19.452], [6.76, 1.957, 18.059], [5.157, 3.046, 17.648], [8.411, 8.45, 18.264], [6.616, 9.83, 23.173], [6.62, 4.584, 23.174], [5.137, 4.251, 15.998], [6.607, 0.439, 19.425], [6.616, 8.357, 21.781], [1.25, 7.006, 19.68], [1.367, 1.995, 22.075], [5.636, 1.558, 15.713], [1.366, 8.686, 23.596], [8.366, 0.628, 23.551], [3.36, 0.368, 16.118], [0.203, 1.276, 14.83], [10.116, 9.832, 23.174], [3.119, 3.107, 21.79], [10.118, 3.107, 21.788], [8.365, 8.687, 23.593], [4.871, 3.437, 23.6], [8.386, 1.812, 20.006], [1.378, 1.352, 19.895], [4.956, 9.798, 19.258], [3.587, 1.752, 17.644], [4.864, 0.628, 23.546], [10.118, 8.357, 21.784], [3.118, 8.358, 21.784], [3.094, 6.973, 17.622], [8.367, 7.245, 22.069], [3.026, 5.586, 19.338], [2.576, 9.879, 18.03], [4.867, 7.246, 22.069], [3.119, 4.581, 23.176], [2.342, 4.571, 17.3], [1.368, 5.876, 23.544], [4.473, 9.34, 16.176], [6.641, 5.726, 19.459], [8.217, 9.756, 19.787], [8.268, 5.684, 15.676], [10.028, 6.158, 12.505], [6.059, 6.748, 12.789], [8.369, 3.438, 23.601], [8.426, 4.483, 19.839], [10.115, 5.828, 21.588], [5.996, 4.051, 12.848], [8.368, 1.995, 22.076], [4.724, 4.482, 19.024], [1.367, 3.435, 23.604], [3.11, 0.579, 21.59], [1.456, 4.475, 19.881], [3.118, 5.83, 21.59], [10.113, 0.579, 21.591], [3.257, 0.656, 19.42], [4.867, 8.686, 23.597], [6.615, 0.58, 21.59], [10.281, 5.455, 19.621], [4.919, 1.786, 19.94], [1.365, 0.627, 23.548], [6.619, 5.829, 21.586], [6.62, 3.108, 21.787], [3.116, 9.833, 23.174], [4.951, 2.933, 14.162], [6.71, 7.095, 17.877], [9.645, 1.575, 17.83], [2.994, 3.854, 14.426], [6.962, 0.164, 15.656], [3.667, 1.012, 14.132], [5.782, 7.908, 14.148], [6.91, 9.164, 14.666], [4.838, 8.216, 17.856], [9.85, 7.4, 17.002], [6.58, 5.672, 16.298], [1.362, 8.209, 17.862], [7.232, 9.917, 17.432], [8.598, 0.615, 12.779], [10.283, 9.321, 18.506], [8.276, 5.372, 12.404], [8.591, 0.961, 14.681], [3.406, 5.643, 15.601], [10.128, 4.336, 17.87], [8.427, 7.01, 19.806]]}, "structure_after_r2SCAN": {"cell_angstrom": [10.5, 10.5, 29.0], "elements": "O O O O O O O O O O Si O O Si O Si O Si Si Si O O Si O Si Si O O O O O O O O O Si Si Si Si O O O O Si Si Si Si O O O O O O Si O Si Si Si O Si Si O O O Si O O O O O O O Hf O O Hf O O O Hf Hf O Hf O Hf Hf Hf Hf O Hf O O Hf O O O Hf Hf Hf O O O O O O O O O O O O Hf Hf O Hf Hf O O O Hf O O Hf O O O O O Hf O O O O O O Hf O O Hf O O O O Hf In O O O Ga O Ga O In O Ga In O Ga O O O In O O", "tags": "00000010100110011001011100111000000101111111001101010010101110101011111111121122221111221121212211222221111222121122121111112121212212212211222211111111111111111111", "positions_angstrom": [[5.554, 1.892, 6.373], [6.562, 4.452, 5.864], [10.26, 9.547, 7.81], [0.335, 1.472, 8.929], [4.855, 10.169, 7.737], [3.696, 0.195, 5.396], [6.532, 5.502, 10.417], [0.95, 10.071, 5.483], [1.518, 8.268, 12.377], [6.982, 8.707, 7.838], [5.445, 3.518, 6.667], [1.021, 5.065, 15.568], [4.993, 0.816, 11.855], [2.313, 3.588, 6.3], [0.058, 5.784, 8.076], [3.67, 6.671, 9.613], [2.923, 3.52, 11.857], [0.138, 5.9, 6.461], [1.889, 1.726, 8.532], [3.095, 7.751, 12.56], [4.656, 7.613, 8.642], [2.174, 6.851, 9.024], [10.183, 6.03, 15.599], [8.068, 3.522, 9.408], [2.177, 0.62, 5.856], [10.296, 10.442, 9.138], [1.605, 2.381, 16.068], [2.37, 0.124, 11.742], [8.899, 2.146, 11.524], [8.821, 9.131, 5.779], [3.919, 3.954, 6.209], [5.776, 3.847, 8.257], [0.394, 7.495, 6.111], [2.238, 0.575, 7.465], [6.264, 9.827, 5.597], [6.27, 0.249, 10.985], [7.304, 8.705, 6.224], [3.737, 0.162, 12.575], [0.867, 5.956, 9.439], [10.217, 7.068, 14.386], [8.773, 0.56, 9.422], [3.831, 5.012, 9.764], [3.63, 7.246, 11.136], [2.788, 3.806, 10.254], [7.601, 5.665, 6.307], [6.919, 4.729, 9.061], [8.192, 2.02, 10.064], [7.409, 10.267, 11.997], [7.612, 5.646, 7.929], [1.335, 4.5, 10.015], [9.173, 5.46, 5.86], [10.45, 10.375, 12.928], [2.057, 3.175, 7.848], [10.387, 9.056, 6.267], [0.407, 9.645, 10.387], [5.102, 0.3, 6.253], [1.538, 3.868, 16.598], [5.566, 8.991, 8.603], [10.496, 6.673, 10.584], [1.01, 9.756, 11.88], [6.724, 5.546, 12.073], [7.103, 7.134, 5.77], [0.992, 2.402, 13.547], [1.957, 2.213, 5.434], [1.927, 3.669, 13.149], [1.336, 4.87, 5.95], [5.752, 9.489, 10.115], [0.915, 4.896, 12.842], [4.07, 9.074, 12.956], [3.153, 6.82, 13.821], [2.856, 2.197, 9.779], [6.622, 1.564, 10.139], [8.844, 3.16, 17.782], [1.637, 10.239, 15.358], [5.294, 7.035, 19.338], [1.808, 7.377, 21.536], [7.218, 4.41, 17.375], [5.685, 6.786, 15.388], [8.807, 6.011, 23.012], [10.558, 4.712, 22.641], [5.31, 2.128, 21.54], [5.31, 6.008, 23.009], [10.451, 0.609, 18.84], [7.14, 1.945, 17.502], [5.475, 3.07, 17.334], [8.805, 8.458, 17.855], [7.056, 9.961, 22.638], [7.06, 4.715, 22.639], [5.468, 4.219, 15.62], [7.01, 0.478, 18.906], [7.056, 8.488, 21.247], [1.719, 7.186, 19.257], [1.807, 2.126, 21.541], [5.758, 1.481, 15.283], [1.806, 8.817, 23.062], [8.806, 0.759, 23.016], [3.528, 0.343, 15.785], [0.346, 1.171, 14.979], [10.556, 9.962, 22.64], [3.558, 3.238, 21.255], [10.558, 3.238, 21.253], [8.804, 8.818, 23.059], [5.311, 3.568, 23.066], [8.898, 1.935, 19.403], [1.761, 1.409, 19.339], [5.351, 9.853, 18.808], [3.978, 1.709, 17.251], [5.304, 0.759, 23.011], [10.558, 8.488, 21.249], [3.558, 8.489, 21.249], [3.471, 6.982, 17.15], [8.807, 7.376, 21.534], [3.44, 5.672, 18.896], [2.947, 9.868, 17.683], [5.307, 7.377, 21.535], [3.559, 4.712, 22.642], [2.984, 4.441, 17.12], [1.808, 6.007, 23.01], [4.682, 9.287, 15.66], [7.003, 5.747, 18.974], [8.713, 9.866, 19.285], [8.798, 5.169, 15.578], [10.153, 6.288, 12.482], [6.041, 6.91, 12.624], [8.808, 3.569, 23.066], [8.838, 4.627, 19.218], [10.555, 5.959, 21.054], [6.12, 4.203, 12.743], [8.808, 2.126, 21.541], [5.179, 4.561, 18.74], [1.807, 3.566, 23.069], [3.55, 0.71, 21.055], [1.849, 4.676, 19.485], [3.558, 5.961, 21.055], [10.553, 0.71, 21.056], [3.677, 0.675, 18.971], [5.307, 8.816, 23.062], [7.055, 0.71, 21.055], [10.669, 5.615, 19.039], [5.363, 1.884, 19.41], [1.804, 0.758, 23.014], [7.059, 5.96, 21.052], [7.06, 3.239, 21.252], [3.556, 9.964, 22.64], [5.023, 2.901, 13.824], [7.235, 7.059, 17.407], [9.929, 1.495, 17.075], [3.131, 3.914, 14.268], [7.156, 0.213, 15.334], [3.581, 1.108, 13.876], [5.872, 8.093, 13.99], [7.215, 9.159, 14.426], [5.33, 8.244, 17.347], [10.335, 6.829, 17.092], [6.985, 5.533, 15.822], [1.77, 8.228, 17.354], [7.432, 9.831, 17.089], [8.781, 0.742, 12.665], [10.622, 9.397, 17.734], [8.334, 5.652, 12.389], [8.748, 1.043, 14.554], [3.783, 5.65, 15.343], [10.744, 4.008, 17.638], [8.848, 7.158, 19.409]]}, "run_times": ["melt and quench of 2 cells with the learned potential PET-MAD, 64 runs (164 atoms): 2,065 to 4,685 s each on 4 vCPUs (AMD EPYC, Intel Xeon).", "r²SCAN relaxation, 128 runs (164 atoms): 97 to 764 s each on 16 vCPUs (AMD EPYC, Intel Xeon).", "HSE06 single point, 4 runs (164 atoms): 404 to 773 s each on 16 vCPUs (AMD EPYC, Intel Xeon)."]}